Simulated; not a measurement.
{"formula": "Mg14MnZn", "space_group": "P-6m2", "property": "relaxed structure and formation energy", "method": {"name": "r²SCAN", "program": "dft", "known_error": "On magnetic metals in our tests, it missed measured formation enthalpies by 0.08 eV per atom and volumes by 2% on average. Its competing phases and elements may have used any of our builds. Put on one zero, their energies agreed within 0.13 meV per atom in nine of ten, but about one magnetic run in fifty ended in another state."}, "notes": ["A learned potential took the relaxation's first steps, and DFT finished it. No distortion of lower symmetry was looked for, except any that an order of spins or orbitals brings, so the crystal may be unstable against one.", "The hull is built from a list of measured and predicted phases of these elements, in the same method. Most of those were relaxed by a learned potential and then loosely by DFT, which in a few left the potential's cell as it was.", "In our tests the cohesive energies of 22 transition metals missed by 0.4 eV per atom on average, and a compound carries its elements' errors in proportion.", "The states at the Fermi level are averaged over about 0.1 eV.", "A label such as Mg1 counts that element's sites, in the structure's order.", "The formation energy is relative to hcp Mg, antiferromagnetic δ-Mn (lower in r²SCAN than its usual form) and hcp Zn.", "The relaxed crystal is itself among the listed phases, one from the Materials Project.", "r²SCAN can give a metal moments that are too large, or that the real one lacks, and can choose the wrong order."], "structure": {"cell": {"a": 6.262, "c": 10.035}, "sites": [["Mg", "2g", 0, 0, 0.2486], ["Mg", "3j", 0.8323, 0.1677, 0], ["Mg", "3k", 0.8343, 0.1657, 0.5], ["Mg", "6n", 0.4958, 0.5042, 0.251], ["Mn", "1c", "1/3", "2/3", 0], ["Zn", "1d", "1/3", "2/3", 0.5]], "relaxed_in": "r²SCAN", "before_relaxation": {"source": "a calculated one from the Alexandria database", "space_group": "P-6m2", "cell": {"a": 6.253, "c": 10.121}, "sites": [["Mg", "2g", 0, 0, 0.2475], ["Mg", "3j", 0.8326, 0.1674, 0], ["Mg", "3k", 0.8335, 0.1665, 0.5], ["Mg", "6n", 0.4954, 0.5046, 0.2461], ["Mn", "1c", "1/3", "2/3", 0], ["Zn", "1d", "1/3", "2/3", 0.5]]}}, "values": {"formation_energy_eV_per_atom": 0.022, "energy_above_hull_meV_per_atom": 42, "cohesive_energy_eV_per_atom": 1.77, "band_gap_eV": 0.0, "states_at_fermi_level_per_eV_per_atom": 0.4, "unenhanced_sommerfeld_coefficient_mJ_per_K2_per_mol_of_atoms": 0.94, "density_g_per_cm3": 2.24, "volume_Å3_per_atom": 21.3, "magnetic_order": "ferromagnetic", "kind_of_order_is_decided_in_this_method": true, "net_moment_μB_per_formula_unit": 4.07, "dimensions_of_bonding": 3, "is_polar": false, "nearest_neighbours_Å": {"Mg–Mg": 3.05, "Mg–Zn": 3.06, "Mg–Mn": 3.07}, "neighbours": {"Mg1": "12 Mg (3 at 3.09, 3 at 3.10 and 6 at 3.13 Å) [anticuboctahedron]", "Mg2": "10 Mg (2 at 3.09, 6 at 3.11 and 2 at 3.15 Å) and 2 Mn at 3.13 Å [anticuboctahedron]", "Mg3": "10 Mg (6 at 3.10, 2 at 3.11 and 2 at 3.15 Å) and 2 Zn at 3.13 Å [anticuboctahedron]", "Mg4": "10 Mg at 3.05 to 3.21 Å, 1 Zn at 3.06 Å and 1 Mn at 3.07 Å [anticuboctahedron]", "Mn": "12 Mg (6 at 3.07 and 6 at 3.13 Å) [anticuboctahedron]", "Zn": "12 Mg (6 at 3.06 and 6 at 3.13 Å) [anticuboctahedron]"}, "lowest_mixture_of_other_formulas": [{"formula": "Mg", "share_of_atoms": 0.812}, {"formula": "MgMnZn", "space_group": "Imma", "share_of_atoms": 0.188, "formation_energy_eV_per_atom": -0.107, "structure_is_by_analogy": true}], "energy_above_that_mixture_meV_per_atom": 42}, "notes_on_the_results": {"notes": ["Another structure of this formula, one from the Materials Project in space group Amm2, lies 1 meV per atom above the crystal, which counts as a tie, and has nearly the same volume."]}, "run_times": {"relaxation_and_ground_state": ["The learned potential PET-OMat, first guess at the structure, which DFT may not use (16 atoms): 8 s on 4 vCPUs (AMD EPYC).", "r²SCAN single point (16 atoms, 48 k-points, spin-polarised): 22 s on 4 vCPUs (AMD EPYC).", "r²SCAN single point, 10 runs (spin-polarised): from 9 s (16 atoms, 192 k-points, light settings) to 3.8 min (64 atoms, 242 k-points) on 16 vCPUs (AMD EPYC), summing to 8.7 min.", "r²SCAN relaxation, 5 runs (spin-polarised): from 21 s (16 atoms, 144 k-points, 4 steps) to 4.1 min (64 atoms, 242 k-points, 5 steps) on 16 vCPUs (AMD EPYC), summing to 7.4 min.", "r²SCAN single point, 2 runs (spin-polarised): 6.5 min (32 atoms, 484 k-points) and 36 min (64 atoms, 162 k-points) on 32 vCPUs (Intel Xeon).", "r²SCAN relaxation, 2 runs (spin-polarised, 4 steps): 11 min (32 atoms, 484 k-points) and 43 min (64 atoms, 162 k-points) on 32 vCPUs.", "r²SCAN single point with band energies (16 atoms, 968 k-points, bands at 88 k-points, spin-polarised): 62 s on 16 vCPUs (AMD EPYC).", "Together these used 56 vCPU-hours."]}}